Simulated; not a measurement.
{"formula": "Sr2Zn2Sn3", "space_group": "Cmcm", "property": "Bader charges", "method": {"name": "r²SCAN, with Bader's analysis of the density", "program": "our DFT code", "known_error": "In our tests on over 100 crystals, our DFT code's and VASP's mean charges of an element differed by 0.01 e in the median, and by about 0.3 e at most, in perchlorates, where our DFT code's match a calculation with all the electrons."}, "notes": ["Sites are numbered by element in the order of the structure's list, and are given only where an element's atoms differ by 0.05 e or more.", "A Bader charge is not an oxidation state: in a salt it's usually smaller, and in an alloy it also counts how the atoms share the space.", "Our own script averages the atoms' charges, and gives any maximum of the density on a bond between two like atoms of a non-metal or metalloid to those atoms.", "Electrons between the atoms, as in an electride, count as an atom's unless the density has a maximum there.", "The values leave out spin–orbit coupling."], "structure": {"cell": {"a": 5.056, "b": 20.478, "c": 7.282}, "sites": [["Sr", "4c", 0, 0.0475, 0.25], ["Sr", "4c", 0, 0.8409, 0.25], ["Zn", "8f", 0, 0.307, 0.5681], ["Sn", "4c", 0, 0.2222, 0.25], ["Sn", "8f", 0, 0.4327, 0.0564]], "relaxed_in": "r²SCAN", "starting_structure": "a calculated one from the Alexandria database"}, "values": {"mean_charges_e": {"Sr": 1.34, "Zn": -0.09, "Sn": -0.83}, "charges_of_unlike_sites_e": {"Sn1": -0.67, "Sn2": -0.92}, "mean_basin_volumes_Å3": {"Sr": 20.7, "Zn": 19.9, "Sn": 35.7}}, "ground_state": {"method": "r²SCAN", "program": "our DFT code", "energy_above_hull_meV_per_atom": 66, "magnetic_order": "none"}, "run_times": {"this_property": ["Our DFT code, r²SCAN single point with Bader charges (14 atoms, 240 k-points): 13 s on 16 vCPUs (AMD EPYC)."]}}